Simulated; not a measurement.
{"formula": "Mg3Bi2", "space_group": "P-3m1", "property": "the elastic constants, and the bulk, shear and Young's moduli", "method": {"name": "small strains, starting from the crystal as relaxed in PBEsol", "program": "our DFT code", "run_in": "PBEsol", "as_run": ["Our DFT code strained the relaxed crystal, in PBEsol."], "in_general": "The cell is strained slightly along each independent direction, its atoms are relaxed, and the elastic constants are read from the stresses, in the ground state's own method and magnetic order. The moduli are Hill's means for a dense polycrystal at 0 K. They say how a perfect crystal gives at first, and nothing of when it yields or breaks. Our DFT code, VASP or ABINIT gives the forces and stresses, and our own scripts fit the constants to them. Outside our DFT code they also relax the atoms, and they correct VASP's stress for its cutoff."}, "notes": ["Our DFT code strained the relaxed crystal, in PBEsol."], "values": {"bulk_modulus_in_GPa": 40, "shear_modulus_in_GPa": 16, "Young's_modulus_in_GPa": 43}, "structure": {"cell": {"a": 4.66, "c": 7.339}, "sites": [["Mg", "1a", 0, 0, 0], ["Mg", "2d", "1/3", "2/3", 0.3716], ["Bi", "2d", "1/3", "2/3", 0.7813]], "relaxed_in": "PBEsol", "starting_structure": "a calculated one from the Materials Project"}, "notes_on_the_results": {"notes": ["Elastic constants in GPa (atoms relaxed under strains of about 2%, x along a and y in the plane of a and b): C₁₁ = 64.1, C₁₂ = 34.5, C₁₃ = 22.7, C₃₃ = 71.3, C₄₄ = 15.5, C₁₄ = −3.3.", "A polycrystal, by Hill's mean: bulk modulus 39.9 GPa, shear modulus 16.4 GPa, Young's modulus 43.4 GPa, Poisson's ratio 0.32."]}, "run_times": {"this_calculation": ["Our DFT code, PBEsol relaxation in a fixed cell for the elastic constants, 4 runs (5 atoms, 2,025 k-points): from 21 s to 44 s (both of those: 4 steps) on 16 vCPUs, summing to 2.1 min."]}}